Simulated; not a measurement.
{"formula": "Li2ZnSnSe4", "space_group": "Pc", "property": "point defect", "of": {"defect": "Li on Zn's site"}, "method": {"name": "DD-RSH-CAM supercell at one k-point, with the atoms held where r²SCAN left them after a search in PBEsol, and corrected for its size", "program": "VASP 6.6.1, with our DFT code for the band gap and the permittivities, and pydefect 0.10.1 for the correction"}, "notes": ["Charges from +1 to −1 were calculated, in a supercell of 48 atoms whose images lie 9.8 Å apart. There, at one mean-value k-point, away from Γ, VASP relaxed ten defect structures with PBEsol, and then, with r²SCAN, the best at each charge that the defect held. A relaxation stops, often at its first step in the second functional, once it is predicted to gain under 4 meV more in the first or 8 meV in the second, and that gain is counted. One that runs out of steps may have up to 50 meV left. The size correction (after Kumagai and Oba) uses a static permittivity of 7.5 to 8.3 by axis.", "VASP then ran DD-RSH-CAM on four of the defect's structures and on the perfect cell, with the atoms held. Those are the states that were stable in r²SCAN or might become so, and the hybrid hasn't tested any other charge. The valence-band top is the perfect cell's highest level, moved by r²SCAN's step from its k-point to the true top, and the gap of 3.3 eV is DD-RSH-CAM's by our DFT code. These values leave out spin–orbit coupling, which narrows the ground state's gap by 0.10 eV. DD-RSH-CAM's share of exact exchange falls from 100% at short range to 19% at long range, which is the inverse of the crystal's electronic permittivity, and is half way between at 0.4 Å.", "This Li has no valence electron left to give once the defect's charge is −1, so at +1 the further holes are on the host's atoms. Only the nearest neighbours are listed, so longer bonds may be left out.", "The remaining notes are on the crystal's structure and ground state.", "The gap in r²SCAN is typically 20 to 30% too narrow, by our tests."], "caution": "Some of these results are doubtful; see the notes after them.", "structure": {"cell": {"a": 6.732, "b": 7.068, "c": 10.738, "beta": 128.78}, "sites": [["Li", "2a", 0, 0.1598, 0], ["Li", "2a", 0.2534, 0.335, 0.755], ["Zn", "2a", 0.7475, 0.3249, 0.2509], ["Sn", "2a", 0.4995, 0.1729, 0.5028], ["Se", "2a", 0.1166, 0.1822, 0.4982], ["Se", "2a", 0.382, 0.3277, 0.2515], ["Se", "2a", 0.6275, 0.1673, 0.0086], ["Se", "2a", 0.8689, 0.3455, 0.7507]], "relaxed_in": "r²SCAN", "starting_structure": "a measured one from the Crystallography Open Database"}, "values": {"host_band_gap_eV": 3.26, "stable_charges": [1, -1], "transition_levels": [{"charges": "+1/-1", "above_valence_band_eV": 0.94, "below_conduction_band_eV": 2.32}]}, "ground_state": {"method": "r²SCAN", "program": "our DFT code", "energy_above_hull_meV_per_atom": 0, "magnetic_order": "none"}, "notes_on_the_results": {"notes": ["As the Fermi level rises through the gap, the defect's charge goes from +1 to −1. (+1/−1) lies 0.94 eV above the valence-band top and 2.32 eV below the conduction-band bottom. It takes more than one electron at once (negative U), and there the charge 0 lies 0.33 eV higher.", "Counting from the valence-band top, the study from r²SCAN's energies, in HSE06's gap of 2.6 eV, has (+1/0) unsettled at 0.33 eV; (0/−1) at 0.53 eV. That puts (0/−1) 2.04 eV below HSE06's conduction-band bottom. That study's energy at a charge of 0 isn't plain r²SCAN's, whose self-interaction tends to spread a carrier. The trapped hole's energy is taken from its orbital, as calculated in the same structure without that carrier.", "At a charge of −1, it has 4 Se at 2.50 to 2.54 Å, where Zn had 4 Se at 2.46 Å. At a charge of +1, it has 4 Se at 2.41 to 2.62 Å, where Zn had 4 Se at 2.46 Å, and lies 0.7 Å off the site, and 2 Se atoms have moved 0.9 Å off their sites, and two Se have formed a bond of 2.39 Å.", "With self-interaction taken out, the study in r²SCAN traps a hole 0.53 eV from the valence-band top, at a charge of 0. Methods can differ by half an eV or more on such a carrier, even on one structure."], "on_the_method": {"known_error": "This sort of defect wasn't checked systematically, but donors' levels deeper than 0.1 eV were 0.4 eV from measured ones on average, and anion vacancies' 0.2 eV."}}, "run_times": {"this_property": ["Our DFT code, r²SCAN DFPT permittivity and Born charges with their ground state (16 atoms, 36 k-points, further k-points of its own for the field's response): 67 s on 16 vCPUs (AMD EPYC).", "Our DFT code, RPA@r²SCAN dielectric matrix at one q-point with its ground state (16 atoms, 2 k-points, 1,662 empty bands, 150 eV screening cutoff): 57 s on 16 vCPUs (AMD EPYC).", "Our DFT code, DD-RSH-CAM single point (16 atoms, 36 k-points): 3.2 min on 16 vCPUs (AMD EPYC).", "Our DFT code, DD-RSH-CAM's screened stand-in single point with band energies (16 atoms, 36 k-points, bands at 3 k-points): 9.3 min on 16 vCPUs (Intel Xeon).", "Our DFT code, r²SCAN single point (16 atoms, 36 k-points): 26 s on 4 vCPUs (Intel Xeon).", "Our DFT code, HSE06 single point with band energies (16 atoms, 36 k-points, bands at 3 k-points): 4.6 min on 16 vCPUs (Intel Xeon).", "Our DFT code, r²SCAN single point with band energies (16 atoms, 54 k-points, bands at 4 k-points): 28 s on 4 vCPUs (Intel Xeon).", "Our DFT code, r²SCAN DFPT Γ-point phonons, permittivity and Born charges with their ground state (16 atoms, 36 k-points, further k-points of its own for the field's response): 2.0 min on 16 vCPUs (AMD EPYC).", "pydefect, finite-size charge corrections, 18 runs: 2 to 3 s each on 4 vCPUs, summing to 41 s.", "Its runs, timed or not, include those on the perfect crystal, and the semilocal search for the defect's structures."]}}